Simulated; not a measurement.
{"formula": "In3Ga3Bi", "space_group": "R-3", "property": "relaxed structure and formation energy", "method": {"name": "r²SCAN", "program": "dft", "known_error": "On alloys and other crystals with few anions or none in our tests, it missed measured formation enthalpies by 0.05 eV per atom and volumes by 1.5% on average. Its competing phases and elements may have used any of our builds. Put on one zero, their energies agreed within 0.13 meV per atom in nine of ten, but about one magnetic run in fifty ended in another state."}, "notes": ["A learned potential took the relaxation's first steps, and DFT finished it. No distortion of lower symmetry was looked for, except any that an order of spins or orbitals brings, so the crystal may be unstable against one.", "The hull is built from a list of measured and predicted phases of these elements, in the same method. Most of those were relaxed by a learned potential and then loosely by DFT, which in a few left the potential's cell as it was.", "Without spin–orbit coupling, which lowers free atoms of Tl, Pb, Bi and Po, the cohesive energy is too high.", "The states at the Fermi level are averaged over about 0.1 eV.", "The formation energy is relative to tetragonal In, α-Ga and rhombohedral Bi.", "Our list of phases has no other structure of this formula, so none was compared."], "structure": {"cell": {"a": 8.384, "c": 16.732}, "sites": [["In", "18f", 0.0321, 0.2429, 0.2388], ["Ga", "18f", 0.0402, 0.2147, 0.0676], ["Bi", "6c", 0, 0, 0.4016]], "relaxed_in": "r²SCAN", "before_relaxation": {"source": "a calculated one from the Alexandria database", "space_group": "R-3", "cell": {"a": 8.405, "c": 17.249}, "sites": [["In", "18f", 0.0317, 0.2398, 0.2349], ["Ga", "18f", 0.0474, 0.2242, 0.0658], ["Bi", "6c", 0, 0, 0.4028]]}}, "values": {"formation_energy_eV_per_atom": 0.093, "energy_above_hull_meV_per_atom": 124, "cohesive_energy_eV_per_atom": 2.48, "band_gap_eV": 0.0, "states_at_fermi_level_per_eV_per_atom": 0.42, "unenhanced_sommerfeld_coefficient_mJ_per_K2_per_mol_of_atoms": 0.98, "density_g_per_cm3": 7.46, "volume_Å3_per_atom": 24.25, "magnetic_order": "none", "formation_energy_with_spin_orbit_eV_per_atom": 0.096, "band_gap_with_spin_orbit_eV": 0.0, "states_at_fermi_level_with_spin_orbit_per_eV_per_atom": 0.43, "dimensions_of_bonding": 3, "is_polar": false, "nearest_neighbours_Å": {"Ga–Ga": 2.8, "In–Ga": 2.88, "In–Bi": 3.2}, "neighbours": {"In": "5 Ga at 2.88 to 3.47 Å, 2 Bi at 3.20 and 3.33 Å and 2 In at 3.32 Å", "Ga": "4 Ga (2 at 2.80 and 2 at 2.87 Å), 5 In at 2.88 to 3.47 Å and 1 Bi at 3.33 Å", "Bi": "6 In (3 at 3.20 and 3 at 3.33 Å), 1 Bi at 3.29 Å and 3 Ga at 3.33 Å"}, "lowest_mixture_of_other_formulas": [{"formula": "Ga", "share_of_atoms": 0.429}, {"formula": "InBi", "space_group": "F-43m", "share_of_atoms": 0.286, "formation_energy_eV_per_atom": -0.087, "structure_is_from": "the Materials Project"}, {"formula": "In", "space_group": "Cmce", "share_of_atoms": 0.286, "formation_energy_eV_per_atom": -0.019, "lies_below_the_elements_reference": true, "structure_is_by_analogy": true}], "energy_above_that_mixture_meV_per_atom": 124}, "notes_on_the_results": {"notes": ["The values with spin–orbit coupling rest on a further run, with no atom moved. All the others leave it out. The coupling's change in the states at the Fermi level is only rough, above all near a band's edge, since its tetrahedra aren't corrected for the bands' curvature.", "The InBi in the mixture lies 63 meV per atom below a measured form, which is in space group P4/nmm (COD 9008957).", "No moments survive from a start with parallel spins."]}, "run_times": {"relaxation_and_ground_state": ["The learned potential PET-MAD, first guess at the structure, which DFT may not use (14 atoms): 10 s on 4 vCPUs (Intel Xeon).", "r²SCAN single point, 2 runs (14 atoms): 11 s (5×5×5 k-mesh, light settings) and 20 s (3×3×3 k-mesh, spin-polarised) on 4 vCPUs.", "r²SCAN single point, 2 runs (14 atoms): 7 s (5×5×5 k-mesh, spin-polarised, light settings) and 14 s (324 k-points) on 16 vCPUs.", "r²SCAN relaxation, 2 runs (14 atoms): 17 s (324 k-points, 6 steps) and 21 s (5×5×5 k-mesh, 8 steps) on 16 vCPUs.", "r²SCAN single point with band energies (14 atoms, 162 k-points, bands at 112 k-points): 19 s on 16 vCPUs (Intel Xeon).", "r²SCAN single point with density of states (14 atoms, 4×4×4 k-mesh, 8×8×8 k-mesh for the density of states): 12 s on 16 vCPUs (Intel Xeon).", "r²SCAN+SOC single point with density of states (14 atoms, 4×4×4 k-mesh, 8×8×8 k-mesh for the density of states): 25 s on 16 vCPUs (AMD EPYC).", "Together these used 33 vCPU-minutes."]}}